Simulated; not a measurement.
{"formula": "Ir2ZnIn", "space_group": "P4/mmm", "property": "optical response and colour of a metal", "method": {"name": "r²SCAN", "program": "dft", "known_error": "In our tests on 21 metals, its reflectance near 633 nm missed the measured one by 4 percentage points in the median, but by 19 to 28 in copper, TiN and AuAl₂, and in an earlier test by 38 in VN."}, "notes": ["The spectrum is that of independent particles, without local fields or spin–orbit coupling. The free electrons' damping isn't calculated, but taken as 0.1 eV. The transitions between bands are smeared by 0.1 eV, and their lifetimes, which would smooth peaks and dips, are left out.", "A reflectance is a flat surface's at normal incidence, and the colour is that of its mirror reflection in daylight. They and ε are means over polarisations. The film is free-standing and has that mean ε, and the sunlight is AM1.5G. The sphere is far smaller than the wavelength, and a value for a range is a mean over photon energy.", "The lowest plasmon is taken as the first energy at which ε₁ rises through zero with an ε₂ under 2, or under 5 if that zero is sharp. The strongest peak of energy loss can lie far higher. Over 8 eV ε₁ often grazes zero, so the plasmon can be many eV wide, and another zero could have counted. Its energy hasn't been tested against measurement."], "structure": {"cell": {"a": 3.117, "c": 6.219}, "sites": [["Ir", "2g", 0, 0, 0.2317], ["Zn", "1c", 0.5, 0.5, 0], ["In", "1d", 0.5, 0.5, 0.5]], "relaxed_in": "r²SCAN", "starting_structure": "a calculated one from the Alexandria database"}, "values": {"unscreened_plasma_energy_of_free_electrons_eV": 6.18, "least_unscreened_plasma_energy_over_polarisations_eV": 5.79, "polarisation_of_plasmon_and_onset": "none, as they are those of the mean ε", "lowest_plasmon_eV": 18.66, "interband_onset_eV": null, "reflectance_percent": {"450 nm": 47, "550 nm": 50, "633 nm": 50, "650 nm": 50}, "permittivity_at_633_nm": {"ε1": 1.0, "ε2": 17}, "interband_ε2": {"0.5 eV": 24, "0.75 eV": 20, "1 eV": 13, "1.25 eV": 13, "1.5 eV": 16, "2 eV": 16, "3 eV": 12, "5 eV": 5.2}, "colour_CIELAB": {"L*": 76, "a*": -2, "b*": 3, "C*": 4}, "sunlight_absorbed_by_an_opaque_piece_percent": 42, "daylight_through_a_10_nm_film_percent": 27, "width_of_hyperbolic_range_eV": 0.0, "absorption_of_a_small_sphere_in_water_um2_per_um3": {"400 to 700 nm": 17, "700 to 1350 nm": 7.6}, "mean_interband_ε2_from_800_to_2500_nm": 16}, "ground_state": {"method": "r²SCAN", "program": "dft", "energy_above_hull_meV_per_atom": 51, "magnetic_order": "none"}, "notes_on_the_results": {"notes": ["The free electrons' plasma energy is 6.18 eV (6.4 across c and 5.8 along c). The mean ε₁ first rises through zero at 1.71 eV, but with an ε₂ of 17 that is too damped to count as a plasmon. The lowest zero that is sharp, or has little loss, is the plasmon at 18.66 eV.", "Up to 8 eV, the mean ε₂ of the transitions between bands has local peaks of 16 at 2.0 eV and 10 at 6.2 eV. It is already over 1 at 0.3 eV, the lowest energy that is looked at, so no onset is given. A clear window, in which it stays under 1 just above the plasmon, is looked for only where the plasmon lies under 5 eV.", "Between 0.5 and 5 eV, a small sphere of it in water absorbs with its most prominent peak at 4.52 eV, where its cross-section for each volume is 57 μm² per μm³ and ε is 0.20 + 5.8i for the polarisation that absorbs most. The sphere's plasmon needs ε₁ near −3.5 and a small ε₂.", "From 3.11 eV to 3.48 eV, ε₁ is negative for one polarisation and positive for another, and that is the widest of several such stretches. But to count as hyperbolic it has to be larger in size than ε₂ in both, and no such range is 0.05 eV wide. Within that stretch it comes nearest at 3.40 eV, where ε is 0.62 + 11i across c and −1.6 + 11i along c."]}, "run_times": {"this_property": ["r²SCAN single point with independent-particle optics (4 atoms, 968 k-points, 484-point k-mesh for the optics, 60 bands, k·p interpolation between the k-points): 25 s on 4 vCPUs (AMD EPYC)."]}}